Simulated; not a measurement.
{"formula": "CaPd4Ga6", "space_group": "P-6m2", "property": "relaxed structure and formation energy", "method": {"name": "r²SCAN", "program": "dft", "known_error": "On alloys and other crystals with few anions or none in our tests, it missed measured formation enthalpies by 0.05 eV per atom and volumes by 1.5% on average. Its competing phases and elements may have used any of our builds. Put on one zero, their energies agreed within 0.13 meV per atom in nine of ten, but about one magnetic run in fifty ended in another state."}, "notes": ["A learned potential took the relaxation's first steps, and DFT finished it. No distortion of lower symmetry was looked for, except any that an order of spins or orbitals brings, so the crystal may be unstable against one.", "The hull is built from a list of measured and predicted phases of these elements, in the same method. Most of those were relaxed by a learned potential and then loosely by DFT, which in a few left the potential's cell as it was.", "In our tests the cohesive energies of 22 transition metals missed by 0.4 eV per atom on average, and a compound carries its elements' errors in proportion.", "The states at the Fermi level are averaged over about 0.1 eV.", "A label such as Pd1 counts that element's sites, in the structure's order.", "The formation energy is relative to fcc Ca, fcc Pd (ferromagnetic in r²SCAN, unlike the real metal; the moments lower that metal by about 10 meV per Pd atom) and α-Ga.", "Our list of phases has no other structure of this formula, so none was compared."], "structure": {"cell": {"a": 7.298, "c": 4.051}, "sites": [["Ca", "1a", 0, 0, 0], ["Pd", "1c", "1/3", "2/3", 0], ["Pd", "3k", 0.7965, 0.2035, 0.5], ["Ga", "3j", 0.5348, 0.4652, 0], ["Ga", "3k", 0.1982, 0.8018, 0.5]], "relaxed_in": "r²SCAN", "before_relaxation": {"source": "a calculated one from the Alexandria database", "space_group": "P-6m2", "cell": {"a": 7.398, "c": 4.072}, "sites": [["Ca", "1a", 0, 0, 0], ["Pd", "1c", "1/3", "2/3", 0], ["Pd", "3k", 0.797, 0.203, 0.5], ["Ga", "3j", 0.5353, 0.4647, 0], ["Ga", "3k", 0.1971, 0.8029, 0.5]]}}, "values": {"formation_energy_eV_per_atom": -0.601, "energy_above_hull_meV_per_atom": 54, "cohesive_energy_eV_per_atom": 3.83, "band_gap_eV": 0.0, "states_at_fermi_level_per_eV_per_atom": 0.31, "unenhanced_sommerfeld_coefficient_mJ_per_K2_per_mol_of_atoms": 0.73, "density_g_per_cm3": 7.86, "volume_Å3_per_atom": 16.99, "magnetic_order": "none", "dimensions_of_bonding": 3, "is_polar": false, "nearest_neighbours_Å": {"Pd–Ga": 2.54, "Ca–Ga": 3.22}, "neighbours": {"Ca": "12 Ga (6 at 3.22 and 6 at 3.68 Å) and 6 Pd at 3.27 Å", "Pd1": "9 Ga (3 at 2.55 and 6 at 2.65 Å) [tricapped trigonal prism]", "Pd2": "6 Ga (2 at 2.54 and 4 at 2.62 Å), 2 Pd at 2.84 Å and 2 Ca at 3.27 Å", "Ga1": "5 Pd (1 at 2.55 and 4 at 2.62 Å), 6 Ga (2 at 2.89 and 4 at 3.03 Å) and 2 Ca at 3.68 Å", "Ga2": "4 Pd (2 at 2.54 and 2 at 2.65 Å), 6 Ga (2 at 2.96 and 4 at 3.03 Å) and 2 Ca at 3.22 Å"}, "lowest_mixture_of_other_formulas": [{"formula": "PdGa", "space_group": "P2_13", "share_of_atoms": 0.545, "formation_energy_eV_per_atom": -0.656, "structure_is_from": "the Materials Project"}, {"formula": "CaPdGa3", "space_group": "Cmcm", "share_of_atoms": 0.455, "formation_energy_eV_per_atom": -0.653, "structure_is_by_analogy": true}], "energy_above_that_mixture_meV_per_atom": 54}, "notes_on_the_results": {"notes": ["The relaxed crystal is itself among the listed phases, one from Alexandria.", "No lower state came from starting with parallel spins."]}, "run_times": {"relaxation_and_ground_state": ["The learned potential PET-MAD, first guess at the structure, which DFT may not use (11 atoms): 12 s on 4 vCPUs (Intel Xeon).", "r²SCAN single point, 5 runs (11 atoms): from 10 s (54 k-points, spin-polarised) to 20 s (637 k-points) on 4 vCPUs, summing to 74 s.", "r²SCAN relaxation, 2 runs (11 atoms, 6 steps): 21 s (250 k-points) and 41 s (637 k-points) on 4 vCPUs.", "r²SCAN single point with band energies (11 atoms, 360 k-points, bands at 120 k-points): 27 s on 4 vCPUs (AMD EPYC 9R45).", "Together these used 12 vCPU-minutes."]}}